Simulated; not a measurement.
{"formula": "V2FePd", "space_group": "P4/mmm", "property": "electric field gradients and quadrupole couplings", "method": {"name": "r²SCAN", "program": "our DFT code", "known_error": "In our tests on 74 crystals, none a known magnet or with a U, 83 quadrupole couplings lay typically 10% from the measured ones, but small ones can be far off, and in four salts with nearly degenerate d orbitals Fe's Mössbauer splittings were mostly 1.6 to 3 times too large."}, "notes": ["The gradients are for atoms at rest. Vzz is the tensor's principal value of largest size. A coupling is the size of eQVzz/h, for the isotope's tabulated quadrupole moment Q (Stone, IAEA, INDC(NDS)-0833, 2021).", "The gradient at Pd is what is left of large parts that cancel. In our repeats of gradients over 0.3 × 10²¹ V/m² that passed our other checks, our DFT code's and VASP's sizes differed by over a quarter at 3 of 36 sites of Pd and 12 of 55 of Pt.", "The gradients are those of the magnetic state, whose order, uneven filling of the orbitals or slight distortion can give a site a gradient or an asymmetry that the structure's symmetry forbids. Where it makes a site's atoms differ, the largest is given. An NQR line leaves out the hyperfine field of that order, which would split it.", "The remaining notes are on the crystal's structure and ground state.", "r²SCAN puts the magnetic metals Cr, Fe and Co too low in energy beside many of their compounds, so one that has been made can seem unstable, most of all where that element is among its competing phases.", "r²SCAN can give a metal moments that are too large, or that the real one lacks, and can choose the wrong order."], "caution": "Some of these results are doubtful; see the notes after them.", "structure": {"cell": {"a": 2.709, "c": 7.026}, "sites": [["V", "2g", 0, 0, 0.2221], ["Fe", "1c", 0.5, 0.5, 0], ["Pd", "1d", 0.5, 0.5, 0.5]], "relaxed_in": "r²SCAN", "starting_structure": "a calculated one from the Alexandria database"}, "values": {"sites": {"V": {"Vzz_1e21_V_per_m2": 1.02, "asymmetry": 0.0, "Vzz_axis": "along c", "isotope": "51V", "quadrupole_coupling_size_MHz": 1.28, "highest_NQR_line_MHz": 0.274}, "Fe": {"Vzz_1e21_V_per_m2": 1.39, "asymmetry": 0.0}, "Pd": {"Vzz_1e21_V_per_m2": 3.25, "asymmetry": 0.0, "isotope": "105Pd", "quadrupole_coupling_size_MHz": 51.9, "highest_NQR_line_MHz": 15.6}}}, "ground_state": {"method": "r²SCAN", "program": "our DFT code", "energy_above_hull_meV_per_atom": 135, "magnetic_order": "antiferromagnetic", "kind_of_order_is_decided_in_this_method": false}, "notes_on_the_results": {"notes": ["By Löwdin's projections, V's d orbitals hold 3.95 electrons, and dxy + dx²−y² − (dxz + dyz)/2 − dz² is +0.14, with z along the axis of Vzz. These counts move charge from anions to cations, so they compare only between sites with like neighbours, and to about 0.03 electron. A positive imbalance makes Vzz more positive, but uneven p orbitals, which aren't counted, often outweigh it.", "At Fe and Pd, a coarser mesh of k-points may change the gradient by up to a quarter, or by 0.04 × 10²¹ V/m² where it is small.", "The remaining notes are on the crystal's structure and ground state.", "The magnetic order is undecided, since the lowest states are too close to rank with confidence."]}, "run_times": {"this_property": ["Our DFT code, r²SCAN single point with electric field gradients, 2 runs (8 atoms, spin-polarised): 24 s (1,728 k-points) and 44 s (3,888 k-points) on 16 vCPUs (AMD EPYC).", "Our DFT code, r²SCAN single point (8 atoms, 2,304 k-points, spin-polarised): 38 s on 16 vCPUs (AMD EPYC).", "Together these used 28 vCPU-minutes."]}}